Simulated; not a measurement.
{"formula": "Zr5Fe4Co", "space_group": "P4/mmm", "property": "magnetic ground state among collinear orders", "method": {"name": "r²SCAN", "program": "dft", "known_error": "On metals of V to Ni other than oxides and halides in our tests, it told rightly whether a magnet has a net moment or is an antiferromagnet in 82 of 96, made strong magnets' net moments 14% too large on average, and gave moments to 13 of 22 that have no magnetic order. Its competing phases and elements may have used any of our builds. Put on one zero, their energies agreed within 0.13 meV per atom in nine of ten, but about one magnetic run in fifty ended in another state."}, "notes": ["The moments are spins alone, and a site's is that within a sphere whose radius is about 0.4 of its atom's shortest bond.", "A label such as Fe1 counts that element's sites, in the structure's order.", "r²SCAN puts the magnetic metals Cr, Fe and Co too low in energy beside many of their compounds, so one that has been made can seem unstable, most of all where that element is among its competing phases.", "Plain r²SCAN's moments in the antiferromagnetic metals that we tested were about right where the measured ones are large, but 1 to 2 μB too high where those are about 2 μB or less. Plain r²SCAN also gives moments, small or large, to many metals that have no magnetic order."], "caution": "Some of these results are doubtful; see the notes after them.", "structure": {"cell": {"a": 3.179, "c": 16.032}, "sites": [["Zr", "1a", 0, 0, 0], ["Zr", "2g", 0, 0, 0.199], ["Zr", "2g", 0, 0, 0.3979], ["Fe", "2h", 0.5, 0.5, 0.1002], ["Fe", "2h", 0.5, 0.5, 0.3005], ["Co", "1d", 0.5, 0.5, 0.5]], "relaxed_in": "r²SCAN", "starting_structure": "a calculated one from the Alexandria database"}, "values": {"magnetic_order": "antiferromagnetic", "kind_of_order_is_decided_in_this_method": false, "net_moment_μB_per_formula_unit": 0.0, "site_moments_μB": {"Fe1": [1.45, -1.45], "Fe2": [1.45, -1.45], "Co": [1.43, -1.43]}, "list_of_orders": [{"order": "parallel spins on Fe1, Fe2 and Co with Zr1 and Zr2 opposed (1.8 to 2.1 μB on Fe)", "energy_meV_per_magnetic_atom": 0}, {"order": "spins opposed in none of the Co–Fe2 pairs at 3.20 Å, none of the Fe2–Fe2 pairs at 3.21 Å, 1/5 of the Fe1–Fe1 pairs at 3.21 Å and all of the Fe1–Fe2 pairs at 3.24 Å", "energy_meV_per_magnetic_atom": 6.6}, {"order": "spins opposed in none of the Co–Fe2 pairs at 3.20 Å, none of the Fe2–Fe2 pairs at 3.21 Å, 1/5 of the Fe1–Fe1 pairs at 3.21 Å and none of the Fe1–Fe2 pairs at 3.24 Å (1.8 μB on Fe)", "energy_meV_per_magnetic_atom": 8.9}, {"order": "the ground state's order (spins opposed in none of the Co–Fe2 pairs at 3.20 Å, half of the Fe2–Fe2 pairs at 3.21 Å, 2/5 of the Fe1–Fe1 pairs at 3.21 Å and none of the Fe1–Fe2 pairs at 3.24 Å)", "energy_meV_per_magnetic_atom": 10.4}, {"order": "spins opposed in all of the Co–Fe2 pairs at 3.20 Å, none of the Fe2–Fe2 pairs at 3.21 Å, 1/5 of the Fe1–Fe1 pairs at 3.21 Å and all of the Fe1–Fe2 pairs at 3.24 Å", "energy_meV_per_magnetic_atom": 11.7}, {"order": "Co opposed to Fe (spins opposed in all of the Co–Fe2 pairs at 3.20 Å, none of the Fe2–Fe2 pairs at 3.21 Å, none of the Fe1–Fe1 pairs at 3.21 Å and none of the Fe1–Fe2 pairs at 3.24 Å) (1.9 to 2.2 μB on Fe)", "energy_meV_per_magnetic_atom": 15.1}]}, "ground_state": {"method": "r²SCAN", "program": "dft", "energy_above_hull_meV_per_atom": 97}, "notes_on_the_results": {"notes": ["By their coarse meshes of k-points, the list's energies can be several meV off.", "The magnetic order is undecided, since the lowest states are too close to rank with confidence. One of them has a net moment of 4.0 μB per formula unit, and the values are for another. Spins are opposed in half of the Co–Co pairs at 3.18 Å and in half of the Fe1–Fe1 pairs at 3.18 Å. The spins form alternating (100) layers, 3.2 Å apart.", "This is the lowest state found from 33 collinear starts. The list's distances and energies, per Fe or Co atom, are from rougher runs with fewer k-points, on the structure relaxed from parallel spins. With the two compared states relaxed and with the full k-points, this state lies 1.5 meV per Fe or Co atom below the state whose large Fe and Co spins are parallel. The list leaves out further states, from +9.3 up.", "In its magnetic order, a distortion strains the crystal by up to 0.9%, which is averaged out in the structure that is given."]}}